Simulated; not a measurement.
{"formula": "Sc2Fe3Ir", "space_group": "R-3m", "property": "relaxed structure and formation energy", "method": {"name": "r²SCAN", "program": "dft", "known_error": "On magnetic metals in our tests, it missed measured formation enthalpies by 0.08 eV per atom and volumes by 2% on average. Its competing phases and elements may have used any of our builds. Put on one zero, their energies agreed within 0.13 meV per atom in nine of ten, but about one magnetic run in fifty ended in another state."}, "notes": ["A learned potential took the relaxation's first steps, and DFT finished it. No distortion of lower symmetry was looked for, except any that an order of spins or orbitals brings, so the crystal may be unstable against one.", "The values with spin–orbit coupling rest on a further run, with no atom moved and the spins started along c. All the others leave it out.", "The hull is built from a list of measured and predicted phases of these elements, in the same method. Most of those were relaxed by a learned potential and then loosely by DFT, which in a few left the potential's cell as it was.", "In our tests the cohesive energies of 22 transition metals missed by 0.4 eV per atom on average, and a compound carries its elements' errors in proportion.", "The states at the Fermi level are averaged over about 0.1 eV.", "The formation energy is relative to hcp Sc (ferromagnetic in r²SCAN, unlike the real metal; the moments lower that metal by about 40 meV per Sc atom), ferromagnetic bcc Fe and fcc Ir.", "Our list of phases has no other structure of this formula, so none was compared.", "r²SCAN puts the magnetic metals Cr, Fe and Co too low in energy beside many of their compounds, so one that has been made can seem unstable, most of all where that element is among its competing phases. In our tests, the formation energies of CoSb, Co₂P, Zr₂Co, HfCo₂, FeGe, FeSi and Cr₃Si lay about 0.1 to 0.2 eV per atom above measured ones, but those of Pt's alloys with Cr or Fe (CrPt₃, FePt, FePt₃ and Fe₃Pt) lay about as far below.", "r²SCAN can give a metal moments that are too large, or that the real one lacks, and can choose the wrong order."], "structure": {"cell": {"a": 4.999, "c": 12.701}, "sites": [["Sc", "6c", 0, 0, 0.3752], ["Fe", "9d", 0.5, 0, 0.5], ["Ir", "3a", 0, 0, 0]], "relaxed_in": "r²SCAN", "before_relaxation": {"source": "a calculated one from the Alexandria database", "space_group": "R-3m", "cell": {"a": 4.948, "c": 12.713}, "sites": [["Sc", "6c", 0, 0, 0.3761], ["Fe", "9d", 0.5, 0, 0.5], ["Ir", "3a", 0, 0, 0]]}}, "values": {"formation_energy_eV_per_atom": -0.478, "energy_above_hull_meV_per_atom": 0, "cohesive_energy_eV_per_atom": 5.34, "band_gap_eV": 0.0, "states_at_fermi_level_per_eV_per_atom": 0.38, "unenhanced_sommerfeld_coefficient_mJ_per_K2_per_mol_of_atoms": 0.9, "density_g_per_cm3": 8.15, "volume_Å3_per_atom": 15.27, "magnetic_order": "ferrimagnetic", "kind_of_order_is_decided_in_this_method": true, "net_moment_μB_per_formula_unit": 6.59, "formation_energy_with_spin_orbit_eV_per_atom": -0.48, "band_gap_with_spin_orbit_eV": 0.0, "states_at_fermi_level_with_spin_orbit_per_eV_per_atom": 0.39, "dimensions_of_bonding": 3, "is_polar": false, "nearest_neighbours_Å": {"Fe–Fe": 2.5, "Fe–Ir": 2.56, "Sc–Ir": 2.93}, "neighbours": {"Sc": "3 Ir at 2.93 Å, 9 Fe (6 at 2.96 and 3 at 3.02 Å) and 4 Sc (3 at 3.08 and 1 at 3.17 Å)", "Fe": "4 Fe at 2.50 Å, 2 Ir at 2.56 Å and 6 Sc (4 at 2.96 and 2 at 3.02 Å) [icosahedron]", "Ir": "6 Fe at 2.56 Å and 6 Sc at 2.93 Å [icosahedron]"}, "lowest_mixture_of_other_formulas": [{"formula": "Sc6Fe23", "space_group": "Fm-3m", "share_of_atoms": 0.439, "formation_energy_eV_per_atom": -0.105, "structure_is_by_analogy": true}, {"formula": "ScIr", "space_group": "Pm-3m", "share_of_atoms": 0.333, "formation_energy_eV_per_atom": -1.122, "structure_is_from": "the Materials Project"}, {"formula": "ScFe2", "space_group": "Fd-3m", "share_of_atoms": 0.227, "formation_energy_eV_per_atom": -0.164, "structure_is_from": "the Materials Project"}], "energy_above_that_mixture_meV_per_atom": -20}, "notes_on_the_results": {"notes": ["The relaxed crystal is itself among the listed phases, one from Alexandria."]}, "run_times": {"relaxation_and_ground_state": ["The learned potential PET-OMat, first guess at the structure, which DFT may not use (6 atoms): 9 s on 4 vCPUs (AMD EPYC).", "r²SCAN single point (6 atoms, 100 k-points, spin-polarised): 8 s on 4 vCPUs (AMD EPYC).", "r²SCAN relaxation (6 atoms, 432 k-points, spin-polarised, 6 steps): 8 s on 16 vCPUs (AMD EPYC).", "r²SCAN single point, 7 runs (light settings): from 8 s (6 atoms, 7×7×7 k-mesh) to 20 s (6 atoms, 7×7×7 k-mesh, spin-polarised) on 4 vCPUs (AMD EPYC), summing to 87 s.", "r²SCAN single point, 6 runs (spin-polarised): from 15 s (12 atoms, 216 k-points, light settings) to 32 s (24 atoms, 256 k-points) on 16 vCPUs (AMD EPYC), summing to 1.9 min.", "r²SCAN single point, 2 runs (12 atoms, 256 k-points, spin-polarised, light settings): 21 to 34 s each on 16 vCPUs.", "r²SCAN single point, 2 runs (6 atoms, spin-polarised): 7 s (8×8×8 k-mesh, light settings) and 14 s (1,024 k-points) on 4 vCPUs (AMD EPYC).", "r²SCAN relaxation, 3 runs (spin-polarised, 5 steps): from 16 s (6 atoms, 432 k-points) to 32 s (24 atoms, 128 k-points) on 16 vCPUs (AMD EPYC), summing to 65 s.", "r²SCAN single point with band energies (6 atoms, 1,024 k-points, bands at 247 k-points, spin-polarised): 12 s on 16 vCPUs (AMD EPYC).", "r²SCAN single point with density of states (6 atoms, 6×6×6 k-mesh, 12×12×12 k-mesh for the density of states, spin-polarised): 19 s on 4 vCPUs (Intel Xeon Platinum 8259CL).", "r²SCAN+SOC single point with density of states (6 atoms, 6×6×6 k-mesh, 12×12×12 k-mesh for the density of states): 28 s on 16 vCPUs (AMD EPYC).", "Together these used 85 vCPU-minutes."]}}